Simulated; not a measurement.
{"formula": "Sr2YMoO6", "space_group": "C2/m", "property": "refractive index and optical absorption", "method": {"name": "r²SCAN+U by independent particles, moved to HSE06's gap, without excitons, local fields, phonons or spin–orbit coupling", "program": "dft", "known_error": "We have no test on magnets, and in our tests on 54 other crystals with direct gaps over 1.2 eV, it missed the refractive index measured below the gap by 3% on average."}, "notes": ["Those differ slightly, which adds to the error of any difference between the runs, and can by itself fail a check.", "In a magnet one shift for all transitions is crude, and those within an ion's own shell, which colour many such crystals, are missing.", "The onsets share the error of HSE06's gap. In our one test on a magnet of a 4d or 5d metal HSE06's gap was about 2 eV wider than the measured one, and in 44 magnetic insulators of 3d metals it missed by 0.7 eV on average.", "The remaining notes are on the crystal's structure and ground state.", "The gap in r²SCAN+U may be too narrow, but a U on Mo or W can also open a gap in a crystal that is really a metal.", "r²SCAN+U can choose the wrong magnetic order, or give one to a crystal that really has none.", "A U can give moments to a compound with one d electron that really has none, as it does the metal SrVO₃, and VO₂, whose ions really pair."], "caution": "Some of these results are doubtful; see the notes after them.", "values": {"refractive_index_at_long_wavelengths": 2.14, "electronic_permittivity": 4.56, "refractive_index_at_589_nm": 2.22, "refractive_index_at_589_nm_by_polarisation": {"at 23° from b": 2.19, "at 35° from a": 2.2, "at 62° from c": 2.27}, "birefringence_at_long_wavelengths": 0.076, "birefringence_at_589_nm": 0.078, "abbe_number": null, "onset_of_direct_absorption_at_1_per_μm_eV": 3.24, "onset_above_band_gap_eV": 1.74, "onset_of_direct_absorption_at_10_per_μm_eV": 3.29, "direct_absorption_at_589_nm_per_μm": 0.51, "efficiency_of_an_ideal_solar_cell_0.5_μm_thick_by_direct_absorption_percent": 8.5}, "structure": {"cell": {"a": 9.956, "b": 5.865, "c": 5.883, "beta": 125.62}, "sites": [["Sr", "4i", 0.2477, 0, 0.7316], ["Y", "2a", 0, 0, 0], ["Mo", "2d", 0, 0.5, 0.5], ["O", "4i", 0.2726, 0, 0.1864], ["O", "8j", 0.049, 0.2604, 0.3128]], "relaxed_in": "r²SCAN+U (U = 2.7 eV on Mo)", "starting_structure": "a calculated one, made by putting other elements into a structure from the Materials Project or the Crystallography Open Database and relaxing it with the learned potential PET-OMat"}, "ground_state": {"method": "r²SCAN+U", "program": "dft", "energy_above_hull_meV_per_atom": 0, "magnetic_order": "antiferromagnetic"}, "notes_on_the_results": {"notes": ["Every transition is moved up by 0.37 eV, which makes the least direct gap 1.53 eV, as in HSE06. The band gap in HSE06 is 1.50 eV, and without phonons nothing is absorbed between the two.", "The transition across r²SCAN+U's least direct gap is forbidden or nearly so: its Kane energy 2|p|²/m is under 0.01 eV. The first transition at that point whose mean Kane energy is 1 eV or more lies 2.62 eV higher.", "Direct absorption that is under 1 per μm, but can still matter in a thick piece, begins at the least direct gap of 1.53 eV.", "Some polarisation reaches 1 per μm at 2.10 eV, but from 2.16 to 2.60 eV none does, and only at 3.60 eV do they all. The first polarisation lies at 25° from a and the last at 39° from b, 78° apart. In between, the strongest absorption falls back to 0.00 per μm, at 3.17 eV.", "Up to 9 eV, the mean ε₂, smoothed, has peaks of 1.2 at 3.3 eV, 3.6 at 5.5 eV and 6.5 at 8.3 eV.", "Light of 589 nm lies above the direct gap, so the index there is the real part of a complex one, which we haven't tested and which can change fast with the wavelength. The mean index rises by 0.0758 from 656 to 486 nm, for an Abbe number of 16.1, which doesn't count, since the crystal absorbs at or near those wavelengths.", "Sunlight (AM1.5G) offers 29.1 mA/cm² above the band gap of 1.50 eV, of which a film 500 nm thick on a mirror, with no reflection at its front, absorbs 7.9. With only the radiative loss of a perfect absorber with that gap, a film's efficiency would be 8.5%.", "A weaker band lies below the main absorption, and the onset at 1 per μm may be either's.", "HSE06 can hold up moments and open a false gap in a compound of a 4d or 5d metal that is really a metal, as many ruthenates and molybdates are."]}, "run_times": {"this_property": ["HSE06 single point with band energies (20 atoms, 24 k-points, bands at 5 k-points, spin-polarised): 60 s on 16 vCPUs (AMD EPYC).", "PBEsol+U single point, 2 runs (20 atoms, 8 k-points, spin-polarised): 10 to 12 s each on 4 vCPUs (AMD EPYC).", "PBEsol+U search for the lowest filling of the orbitals (20 atoms, 8 k-points, spin-polarised, light settings): 22 s on 4 vCPUs (AMD EPYC).", "HSE06 single point with band energies (20 atoms, 24 k-points, bands at 5 k-points, spin-polarised): 3.4 min on 16 vCPUs (AMD EPYC).", "r²SCAN+U single point with independent-particle optics, 2 runs (20 atoms, 150 k-points, spin-polarised): 68 s (1 k-point for the optics, 66 empty bands) and 30 min (100 empty bands) on 16 vCPUs (AMD EPYC).", "Together these used 9.4 vCPU-hours."]}}